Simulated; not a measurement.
{"formula": "Rb2DyHoTe4", "space_group": "P2/m", "property": "band gap", "method": {"name": "HSE06, without phonons or spin–orbit coupling", "program": "our DFT code", "known_error": "In our tests on six semiconductors with 4f electrons in the core, HSE06's gap was narrower than the measured one, mostly an edge of absorption, by 0.35 eV on average and by up to 0.6."}, "notes": ["Spin–orbit coupling, which is left out, may narrow this gap.", "In our tests on 257 tellurides, it took 0.2 eV off the gap in the median, and up to 0.6.", "Real 4f levels can lie within the gap, and absorb light below it.", "The gap with spin–orbit coupling isn't calculated, since our PAW files with 4f electrons in the core are only scalar-relativistic.", "Coordinates of k are in the reciprocal axes of the conventional cell.", "The remaining notes are on the crystal's structure and ground state.", "Dy and Ho are calculated as trivalent, with their 4f electrons held in the core, so those moments and levels are left out. Their PAW files are pslibrary's, regenerated with an added f projector that was set by agreement with VASP."], "structure": {"cell": {"a": 7.737, "b": 4.467, "c": 8.818, "beta": 107.01}, "sites": [["Rb", "1a", 0, 0, 0], ["Rb", "1e", 0.5, 0.5, 0], ["Dy", "1f", 0, 0.5, 0.5], ["Ho", "1g", 0.5, 0, 0.5], ["Te", "2m", 0.2347, 0, 0.7014], ["Te", "2n", 0.2673, 0.5, 0.2991]], "relaxed_in": "r²SCAN+rVV10", "starting_structure": "a calculated one from the Alexandria database"}, "values": {"band_gap_eV": 1.94, "gap_type": "direct", "valence_top_at": "Γ", "conduction_bottom_at": "Γ", "least_direct_gap_eV": 1.94, "band_gap_with_spin_orbit_eV": null}, "ground_state": {"method": "r²SCAN+rVV10", "program": "our DFT code", "energy_above_hull_meV_per_atom": 0, "band_gap_eV": 1.58, "magnetic_order_without_4f_moments": "none"}, "notes_on_the_results": {"notes": ["The conduction bands are as low at the zone-boundary point k = (0.5, 0.5, −0.5), to within 0.01 eV."]}, "run_times": {"this_property": ["Our DFT code, HSE06 single point with band energies (8 atoms, 45 k-points, bands at 4 k-points): 3.5 min on 16 vCPUs (Intel Xeon)."]}}